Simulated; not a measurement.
{"material": "amorphous Al₀.₈Mg₀.₂O₁.₄ on monolayer MoSe₂", "family": "amorphous insulators on monolayer channels", "design": {"channel": "MoSe2", "host": "Al", "guest": "Mg", "share": 0.2, "nitrogen": 0}, "what": "one periodic stack of amorphous Al₀.₈Mg₀.₂O₁.₄ and monolayer MoSe₂, with two interfaces", "formula": "Al48Mg12Mo12H8O88Se24", "method": "A stack is periodic, with one perfect trigonal prismatic sheet of 12 formula units between the two faces of a film of the insulator. The film was melted and quenched alone by the learned potential PET-MAD, with every mass set to 25 u, and four hydrogens on each face, which extra anions balance (two H₂O in an oxide). Restraints kept it within 21 Å, the anions apart, and each hydrogen on an anion near its face. That potential, with D3's dispersion, laid the sheet on the film and set the stack's height. Then r²SCAN+rVV10 relaxed its atoms for up to about eight steps at Γ, and r²SCAN at one other k-point lined up the sheet and the film's middle by the potentials at their atoms. The insulator's edges are medians over 6 cells of the glass alone, which PET-MAD quenched and r²SCAN relaxed. They are from PBE0 with 1/ε∞ of exact exchange, in one snapshot of PET-MAD's zero-point and 300 K vibrations. The sheet is cut from the 2H crystal, as r²SCAN+rVV10 relaxes that. Its edges are the free sheet's in HSE06, each moved as spin–orbit coupling moves r²SCAN's. The code is our DFT code, but for the crystal, the spin–orbit shifts and the glass's ε∞, which are VASP's.", "check_against_measurements": {"summary": "This method failed its check, against 20 barriers for holes by photoemission on MoS₂ and WS₂ of one or more layers. A change of insulator was 1.31 eV off (root mean square), where 0.5 was allowed and predicting no change gives 1.28. The values were 1.0 eV off, and the worst, one each of TiO₂ and ZnO, 2.5 eV. Three changes of channel on silica were 0.95 eV off, against 0.57. Six conduction edges by internal photoemission were from 0.4 eV too low to 1.4 eV too high. These figures are from before hydrogen was tethered to the anions in the melt. The channel's gap, which the barrier for electrons subtracts, is unchecked, as are the density, the permittivity and the bonds.", "properties": {}}, "caveats": ["The barriers rest on the dipoles of the film's faces, which the potential and the assumed amount of hydrogen set, and the standard errors leave that out. The potential feels no long-range field, and nothing keeps a film unpolarised. So a stack's barriers are for the film's middle, between faces whose own can differ by 2 eV. An insulator that is grown on a sheet may meet it quite differently, and its screening of the sheet's gap isn't included.", "A stack has a gap if r²SCAN gives it over 0.3 eV at its one k-point. The others are averaged in, and the mean is unsound if they are the majority.", "By our own rule, a cell is partly crystallised if its cations' strongest Bragg peak is over half a perfect crystal's. Glassy ones have 0.15 to 0.4 of it, and some lie between.", "The hybrid's gaps of these glasses can miss those of real films by about 2 eV either way. Silica's is 9.9 eV against a measured 8.9 (Afanas'ev and Stesmans, 2000).", "The quick quench leaves defects in some films, such as molecules of water, or silicon with under four anions."], "this_stack": {"electron_barrier_ev": 2.541, "hole_barrier_ev": 2.643, "r2scan_gap_at_one_k_point_ev": 2.0}, "mean_of_all_stacks": {"electron_barrier_ev": 2.07, "hole_barrier_ev": 3.113, "percent_with_a_gap": 100.0}, "partly_crystallised": false, "strongest_bragg_peak_of_the_cations": 0.186, "closest_pair_across_without_hydrogen": {"atoms": "Se–O", "angstrom": 3.06}, "hydrogens_on_no_anion": 0, "oxygens_with_two_or_more_hydrogens": 0, "quench_ps": 14.7, "structure_from_learned_potential": {"lattice_angstrom": [[11.46, 0.0, 0.0], [-5.73, 9.924, 0.0], [0.0, 0.0, 25.593]], "sites_fractional": [["Mo", 0.1612, 0.6609, 0.0689], ["Se", 0.8274, 0.3277, 0.0043], ["Se", 0.8299, 0.3292, 0.1333], ["Mo", 0.3273, 0.9924, 0.069], ["Se", 0.9946, 0.6604, 0.0038], ["Se", 0.9948, 0.6614, 0.1337], ["Mo", 0.1619, 0.1612, 0.069], ["Se", 0.8267, 0.8264, 0.004], ["Se", 0.8251, 0.8251, 0.1317], ["Mo", 0.3272, 0.4943, 0.0693], ["Se", 0.9952, 0.161, 0.0041], ["Se", 0.9941, 0.1613, 0.133], ["Mo", 0.4939, 0.8272, 0.0694], ["Se", 0.1619, 0.4949, 0.0037], ["Se", 0.16, 0.4938, 0.1336], ["Mo", 0.4932, 0.3275, 0.0697], ["Se", 0.1617, 0.9943, 0.004], ["Se", 0.1609, 0.9933, 0.133], ["Mo", 0.6584, 0.6596, 0.0688], ["Se", 0.3281, 0.328, 0.0044], ["Se", 0.3266, 0.3277, 0.1342], ["Mo", 0.8274, 0.9939, 0.0685], ["Se", 0.4929, 0.6607, 0.0042], ["Se", 0.493, 0.6606, 0.1342], ["Mo", 0.662, 0.1617, 0.0694], ["Se", 0.3285, 0.827, 0.0044], ["Se", 0.3273, 0.8267, 0.1339], ["Mo", 0.829, 0.4947, 0.0692], ["Se", 0.4949, 0.1608, 0.0055], ["Se", 0.4927, 0.1603, 0.1332], ["Mo", 0.9943, 0.8264, 0.0684], ["Se", 0.6606, 0.4929, 0.0061], ["Se", 0.6611, 0.4946, 0.1337], ["Mo", 0.995, 0.3288, 0.0685], ["Se", 0.6605, 0.9945, 0.0044], ["Se", 0.662, 0.9945, 0.1338], ["O", 0.7854, 0.5319, 0.4409], ["Mg", 0.8137, 0.7313, 0.6642], ["O", 0.1271, 0.7488, 0.77], ["O", 0.1429, 0.3242, 0.5784], ["Al", 0.0532, 0.2935, 0.6392], ["O", 0.9244, 0.7826, 0.7269], ["O", 0.6576, 0.7124, 0.2618], ["O", 0.871, 0.5639, 0.8207], ["O", 0.3835, 0.5278, 0.535], ["Al", 0.7028, 0.0829, 0.2738], ["Al", 0.263, 0.2335, 0.7956], ["O", 0.7081, 0.8006, 0.7139], ["Al", 0.5441, 0.692, 0.3881], ["O", 0.657, 0.8808, 0.3752], ["Al", 0.7168, 0.1129, 0.4918], ["Al", 0.0851, 0.399, 0.4185], ["Al", 0.5272, 0.9106, 0.3503], ["O", 0.6568, 0.567, 0.7812], ["Al", 0.2535, 0.3635, 0.526], ["Mg", 0.0012, 0.1169, 0.4484], ["O", 0.5329, 0.0422, 0.4896], ["O", 0.2964, 0.2351, 0.5262], ["Al", 0.8094, 0.8604, 0.2726], ["Al", 0.2422, 0.3775, 0.3075], ["O", 0.1955, 0.5324, 0.7164], ["O", 0.8287, 0.03, 0.2743], ["O", 0.3879, 0.5922, 0.7856], ["O", 0.4326, 0.7277, 0.3464], ["O", 0.7785, 0.8442, 0.6112], ["O", 0.1748, 0.6832, 0.3406], ["O", 0.6638, 0.0096, 0.5587], ["O", 0.9325, 0.4302, 0.384], ["O", 0.3647, 0.12, 0.2823], ["O", 0.4401, 0.6481, 0.4428], ["O", 0.9656, 0.284, 0.7048], ["Al", 0.4775, 0.3883, 0.3793], ["O", 0.2506, 0.8162, 0.443], ["O", 0.2008, 0.8474, 0.6824], ["O", 0.2227, 0.8637, 0.8795], ["Al", 0.0087, 0.8824, 0.362], ["O", 0.0958, 0.5024, 0.8185], ["O", 0.8621, 0.2531, 0.524], ["O", 0.4724, 0.0076, 0.3835], ["O", 0.3751, 0.1244, 0.4452], ["Al", 0.2829, 0.1999, 0.6682], ["O", 0.5923, 0.2956, 0.491], ["O", 0.8688, 0.7619, 0.5326], ["O", 0.5566, 0.9236, 0.2816], ["Al", 0.6591, 0.8406, 0.6561], ["O", 0.6648, 0.411, 0.6888], ["O", 0.9879, 0.7174, 0.3949], ["O", 0.5813, 0.4303, 0.2671], ["Al", 0.4849, 0.9479, 0.5469], ["O", 0.7848, 0.0073, 0.4712], ["O", 0.1628, 0.3062, 0.7801], ["O", 0.1369, 0.5612, 0.4445], ["Al", 0.2839, 0.8555, 0.7451], ["Al", 0.0096, 0.1038, 0.2711], ["Al", 0.0236, 0.5909, 0.7972], ["Mg", 0.8774, 0.39, 0.5793], ["Al", 0.4275, 0.2705, 0.4837], ["Al", 0.0282, 0.4593, 0.6959], ["O", 0.0716, 0.0438, 0.3208], ["O", 0.9589, 0.9515, 0.23], ["O", 0.9446, 0.0392, 0.7559], ["Al", 0.9936, 0.2214, 0.5416], ["O", 0.5541, 0.5591, 0.3533], ["O", 0.4484, 0.4126, 0.4463], ["Al", 0.7234, 0.4626, 0.501], ["O", 0.9557, 0.694, 0.6376], ["Mg", 0.3119, 0.6941, 0.4726], ["O", 0.4391, 0.151, 0.8815], ["O", 0.5986, 0.2817, 0.7888], ["O", 0.9987, 0.0721, 0.5255], ["Al", 0.4892, 0.9619, 0.6707], ["Al", 0.2905, 0.0171, 0.8484], ["O", 0.2196, 0.063, 0.6251], ["Al", 0.0384, 0.1988, 0.7348], ["Al", 0.2352, 0.9194, 0.6195], ["O", 0.6277, 0.5351, 0.5217], ["Al", 0.5285, 0.5887, 0.4836], ["O", 0.5575, 0.2902, 0.377], ["O", 0.4892, 0.7248, 0.6357], ["O", 0.1966, 0.9707, 0.3707], ["O", 0.4495, 0.2979, 0.6383], ["Al", 0.7685, 0.6307, 0.8328], ["Al", 0.5523, 0.4643, 0.6654], ["O", 0.4113, 0.3719, 0.8171], ["O", 0.6661, 0.1939, 0.2383], ["Al", 0.7427, 0.1164, 0.6128], ["Al", 0.8354, 0.2529, 0.3813], ["Al", 0.5562, 0.1743, 0.4303], ["Al", 0.6806, 0.5892, 0.3029], ["Al", 0.3168, 0.9696, 0.4131], ["Al", 0.4557, 0.6849, 0.569], ["O", 0.9672, 0.225, 0.398], ["O", 0.8583, 0.7882, 0.3219], ["O", 0.4117, 0.8353, 0.7169], ["O", 0.6578, 0.5928, 0.6248], ["Al", 0.212, 0.4845, 0.7826], ["Al", 0.851, 0.8687, 0.7551], ["Al", 0.0288, 0.7248, 0.7042], ["O", 0.3273, 0.1922, 0.7353], ["O", 0.0238, 0.4377, 0.6281], ["O", 0.6604, 0.5271, 0.8838], ["Mg", 0.3932, 0.6457, 0.7067], ["O", 0.1249, 0.267, 0.2639], ["O", 0.321, 0.2933, 0.3413], ["O", 0.5079, 0.1173, 0.6942], ["Al", 0.9691, 0.7075, 0.5691], ["O", 0.7342, 0.1873, 0.3272], ["Al", 0.7057, 0.6775, 0.5657], ["Al", 0.2635, 0.6032, 0.3318], ["O", 0.9372, 0.9273, 0.4175], ["Al", 0.1272, 0.6849, 0.4045], ["O", 0.8681, 0.5328, 0.5447], ["O", 0.1341, 0.8539, 0.5628], ["Mg", 0.1484, 0.0541, 0.5544], ["O", 0.6546, 0.9942, 0.6612], ["O", 0.1466, 0.2319, 0.6764], ["O", 0.4118, 0.9627, 0.6083], ["O", 0.1205, 0.3172, 0.4781], ["Mg", 0.5413, 0.3388, 0.8511], ["Al", 0.8597, 0.5341, 0.3816], ["O", 0.198, 0.4442, 0.3631], ["O", 0.7726, 0.5117, 0.3245], ["O", 0.7205, 0.1967, 0.4322], ["O", 0.7039, 0.2467, 0.6141], ["O", 0.6098, 0.7409, 0.5344], ["O", 0.3203, 0.5427, 0.2778], ["Al", 0.4619, 0.1597, 0.7551], ["Al", 0.2507, 0.1153, 0.3285], ["O", 0.3866, 0.7738, 0.5398], ["Al", 0.767, 0.8927, 0.4238], ["O", 0.9097, 0.1588, 0.6074], ["O", 0.3612, 0.0002, 0.7862], ["Mg", 0.8613, 0.7256, 0.4542], ["O", 0.8342, 0.8101, 0.8252], ["O", 0.9507, 0.54, 0.7266], ["Mg", 0.4907, 0.7179, 0.2688], ["Mg", 0.8003, 0.9329, 0.5428], ["O", 0.1995, 0.0942, 0.8344], ["Mg", 0.6378, 0.3032, 0.3032], ["Al", 0.4847, 0.5145, 0.7755], ["O", 0.6846, 0.7175, 0.4364], ["Al", 0.5864, 0.2624, 0.6528], ["Mg", 0.7436, 0.4514, 0.7574], ["O", 0.4564, 0.5004, 0.7065], ["H", 0.6161, 0.1716, 0.2061], ["H", 0.3644, 0.0379, 0.2745], ["H", 0.5094, 0.4096, 0.2431], ["H", 0.0205, 0.9193, 0.2231], ["H", 0.1817, 0.8485, 0.9132], ["H", 0.4945, 0.1187, 0.8966], ["H", 0.6862, 0.5362, 0.9201], ["H", 0.9129, 0.8781, 0.8434]]}, "structure_after_r2scan": {"lattice_angstrom": [[11.46, 0.0, 0.0], [-5.73, 9.924, 0.0], [0.0, 0.0, 25.593]], "sites_fractional": [["Mo", 0.1535, 0.6134, 0.0681], ["Se", 0.819, 0.2802, 0.0027], ["Se", 0.8227, 0.2815, 0.1328], ["Mo", 0.3182, 0.9444, 0.0683], ["Se", 0.9864, 0.6135, 0.0031], ["Se", 0.9866, 0.6133, 0.1332], ["Mo", 0.1533, 0.1143, 0.0682], ["Se", 0.8189, 0.7796, 0.0031], ["Se", 0.8181, 0.7785, 0.1327], ["Mo", 0.3191, 0.4465, 0.0682], ["Se", 0.9866, 0.1133, 0.0028], ["Se", 0.9867, 0.1168, 0.132], ["Mo", 0.4862, 0.7803, 0.0686], ["Se", 0.1545, 0.4482, 0.0024], ["Se", 0.1525, 0.4466, 0.1331], ["Mo", 0.4845, 0.2793, 0.0685], ["Se", 0.1525, 0.9467, 0.0036], ["Se", 0.1522, 0.9464, 0.1331], ["Mo", 0.652, 0.6128, 0.0683], ["Se", 0.3194, 0.2802, 0.003], ["Se", 0.3189, 0.2804, 0.1338], ["Mo", 0.8199, 0.9469, 0.0682], ["Se", 0.4859, 0.6137, 0.0034], ["Se", 0.4855, 0.6128, 0.1335], ["Mo", 0.6543, 0.114, 0.0686], ["Se", 0.3202, 0.7798, 0.0031], ["Se", 0.3189, 0.7788, 0.1337], ["Mo", 0.8203, 0.4465, 0.0683], ["Se", 0.4859, 0.1119, 0.0043], ["Se", 0.4842, 0.1118, 0.1323], ["Mo", 0.9855, 0.7796, 0.0682], ["Se", 0.652, 0.4447, 0.0045], ["Se", 0.6529, 0.4461, 0.1333], ["Mo", 0.9873, 0.2818, 0.067], ["Se", 0.6529, 0.9469, 0.0036], ["Se", 0.6541, 0.9473, 0.1337], ["O", 0.7871, 0.5441, 0.441], ["Mg", 0.8173, 0.7441, 0.6648], ["O", 0.1312, 0.7623, 0.7711], ["O", 0.1457, 0.3338, 0.5787], ["Al", 0.0564, 0.3047, 0.6394], ["O", 0.9266, 0.7938, 0.7281], ["O", 0.657, 0.7219, 0.2609], ["O", 0.8759, 0.5796, 0.8216], ["O", 0.3873, 0.5379, 0.5358], ["Al", 0.7023, 0.0942, 0.2746], ["Al", 0.2662, 0.2446, 0.7967], ["O", 0.7112, 0.8136, 0.7143], ["Al", 0.545, 0.6994, 0.3884], ["O", 0.6568, 0.8889, 0.3754], ["Al", 0.7187, 0.1234, 0.4915], ["Al", 0.0927, 0.4094, 0.4195], ["Al", 0.5255, 0.9166, 0.3506], ["O", 0.6583, 0.5785, 0.7829], ["Al", 0.2573, 0.3738, 0.5266], ["Mg", 0.0027, 0.1263, 0.4484], ["O", 0.5349, 0.0525, 0.4891], ["O", 0.3001, 0.2452, 0.5262], ["Al", 0.8074, 0.8698, 0.2727], ["Al", 0.2431, 0.386, 0.3061], ["O", 0.1987, 0.5449, 0.717], ["O", 0.827, 0.0395, 0.2714], ["O", 0.3903, 0.6039, 0.7868], ["O", 0.4328, 0.7345, 0.3465], ["O", 0.7802, 0.8557, 0.6117], ["O", 0.1774, 0.6935, 0.3392], ["O", 0.6662, 0.0215, 0.5585], ["O", 0.935, 0.4444, 0.3842], ["O", 0.3251, 0.1118, 0.2721], ["O", 0.4409, 0.6567, 0.443], ["O", 0.9698, 0.2968, 0.7054], ["Al", 0.4789, 0.3962, 0.3783], ["O", 0.2523, 0.8279, 0.4412], ["O", 0.205, 0.8621, 0.6835], ["O", 0.245, 0.8845, 0.884], ["Al", 0.0062, 0.8907, 0.3625], ["O", 0.0971, 0.513, 0.8184], ["O", 0.865, 0.2637, 0.5235], ["O", 0.4737, 0.0178, 0.3822], ["O", 0.3785, 0.1363, 0.4437], ["Al", 0.2856, 0.2109, 0.6691], ["O", 0.5956, 0.3065, 0.4903], ["O", 0.8712, 0.774, 0.5335], ["O", 0.5576, 0.9339, 0.2824], ["Al", 0.6613, 0.8525, 0.6564], ["O", 0.6672, 0.4227, 0.6896], ["O", 0.9902, 0.7281, 0.3943], ["O", 0.5877, 0.4429, 0.2666], ["Al", 0.4871, 0.9593, 0.5468], ["O", 0.7864, 0.0173, 0.4711], ["O", 0.1665, 0.318, 0.7809], ["O", 0.1429, 0.573, 0.4431], ["Al", 0.2881, 0.8698, 0.7464], ["Al", 0.0078, 0.1119, 0.2706], ["Al", 0.0262, 0.6027, 0.7967], ["Mg", 0.8809, 0.4015, 0.5793], ["Al", 0.4306, 0.2808, 0.4834], ["Al", 0.0318, 0.4718, 0.6958], ["O", 0.0619, 0.0535, 0.3235], ["O", 0.9589, 0.9554, 0.2311], ["O", 0.9493, 0.0519, 0.7569], ["Al", 0.9962, 0.2322, 0.5418], ["O", 0.5558, 0.568, 0.3528], ["O", 0.4513, 0.4221, 0.4454], ["Al", 0.7259, 0.4736, 0.501], ["O", 0.9603, 0.708, 0.6382], ["Mg", 0.3155, 0.7078, 0.4721], ["O", 0.4477, 0.1687, 0.8833], ["O", 0.6023, 0.2958, 0.7896], ["O", 0.0012, 0.0831, 0.5256], ["Al", 0.4917, 0.9741, 0.6713], ["Al", 0.3007, 0.0329, 0.8502], ["O", 0.2226, 0.0747, 0.6257], ["Al", 0.0423, 0.2113, 0.7352], ["Al", 0.2381, 0.9312, 0.6199], ["O", 0.6307, 0.5461, 0.522], ["Al", 0.5311, 0.5994, 0.4839], ["O", 0.562, 0.3008, 0.3752], ["O", 0.4918, 0.7359, 0.6361], ["O", 0.1954, 0.9815, 0.3696], ["O", 0.4518, 0.3096, 0.6391], ["Al", 0.7718, 0.6448, 0.8335], ["Al", 0.5547, 0.4761, 0.6661], ["O", 0.4138, 0.3839, 0.8185], ["O", 0.6563, 0.1994, 0.239], ["Al", 0.7448, 0.1276, 0.6128], ["Al", 0.8419, 0.2679, 0.3816], ["Al", 0.5591, 0.1848, 0.4295], ["Al", 0.6847, 0.6026, 0.303], ["Al", 0.3177, 0.9814, 0.4114], ["Al", 0.4579, 0.6958, 0.5693], ["O", 0.9716, 0.2381, 0.3989], ["O", 0.8539, 0.7958, 0.3224], ["O", 0.4153, 0.8484, 0.7181], ["O", 0.6614, 0.6035, 0.6255], ["Al", 0.2149, 0.4963, 0.7829], ["Al", 0.854, 0.8816, 0.7556], ["Al", 0.0333, 0.7389, 0.7049], ["O", 0.3304, 0.2038, 0.7363], ["O", 0.0271, 0.4489, 0.6282], ["O", 0.6663, 0.5424, 0.8855], ["Mg", 0.3968, 0.6588, 0.7076], ["O", 0.1267, 0.2738, 0.2624], ["O", 0.3226, 0.3016, 0.3398], ["O", 0.5113, 0.13, 0.6947], ["Al", 0.9723, 0.7198, 0.5696], ["O", 0.7484, 0.2084, 0.3253], ["Al", 0.7075, 0.688, 0.5663], ["Al", 0.2635, 0.6108, 0.3316], ["O", 0.9366, 0.934, 0.4188], ["Al", 0.1294, 0.6948, 0.4032], ["O", 0.8717, 0.5452, 0.5447], ["O", 0.1375, 0.8653, 0.5631], ["Mg", 0.1512, 0.0656, 0.5549], ["O", 0.6566, 0.0058, 0.6613], ["O", 0.1495, 0.243, 0.6769], ["O", 0.4146, 0.9743, 0.6087], ["O", 0.1261, 0.3291, 0.4783], ["Mg", 0.5473, 0.3545, 0.8519], ["Al", 0.8611, 0.5463, 0.382], ["O", 0.1998, 0.4516, 0.3622], ["O", 0.7787, 0.5262, 0.3238], ["O", 0.7227, 0.2054, 0.431], ["O", 0.7067, 0.2586, 0.6144], ["O", 0.6121, 0.7516, 0.5347], ["O", 0.3196, 0.5519, 0.2767], ["Al", 0.4667, 0.1732, 0.7557], ["Al", 0.2414, 0.1225, 0.3267], ["O", 0.3895, 0.785, 0.5397], ["Al", 0.7668, 0.9015, 0.4241], ["O", 0.9121, 0.1705, 0.6077], ["O", 0.3681, 0.0145, 0.7876], ["Mg", 0.863, 0.737, 0.4551], ["O", 0.8338, 0.8229, 0.8257], ["O", 0.9549, 0.5532, 0.7269], ["Mg", 0.4909, 0.7269, 0.2695], ["Mg", 0.8039, 0.9435, 0.5431], ["O", 0.2066, 0.1067, 0.8364], ["Mg", 0.6551, 0.3247, 0.3034], ["Al", 0.4862, 0.5257, 0.7765], ["O", 0.6847, 0.7262, 0.4368], ["Al", 0.5896, 0.2747, 0.6531], ["Mg", 0.7464, 0.4643, 0.7581], ["O", 0.4591, 0.5117, 0.7077], ["H", 0.5849, 0.1638, 0.2135], ["H", 0.3269, 0.0298, 0.2666], ["H", 0.5124, 0.4195, 0.244], ["H", 0.0211, 0.9223, 0.2281], ["H", 0.1666, 0.8471, 0.9057], ["H", 0.5022, 0.1363, 0.8992], ["H", 0.6998, 0.548, 0.9204], ["H", 0.905, 0.8945, 0.8458]]}, "definitions": "The barrier for holes is the channel's valence edge less the insulator's, and that for electrons is the insulator's conduction edge less the channel's. By our own rule, the glass's valence edge passes over one filled level for every 20 anions, which in oxides usually puts it 0.2 to 0.7 eV under the highest, and with nitrogen can put it further. Its conduction edge passes over up to as many empty levels that are spread over fewer than ten atoms.", "run_times": ["r²SCAN and HSE06 on the channel in our DFT code, 2 runs (3 to 12 atoms): 10 to 58 s each on 16 vCPUs (AMD EPYC).", "melt, quench and vibrations of the glass with PET-MAD, 6 runs (120 atoms): 1,024 to 1,135 s each on 4 vCPUs (Intel Xeon).", "r²SCAN relaxation of the glass in our DFT code, 6 runs (120 atoms): 125 to 513 s each on 16 vCPUs (AMD EPYC, Intel Xeon).", "levels of the glass in our DFT code, once with HSE06 and twice with dielectric-dependent PBE0, 6 runs (120 atoms): 179 to 343 s each on 16 vCPUs (AMD EPYC, Intel Xeon).", "melt and quench of the film with PET-MAD, 16 runs (156 atoms): 2,537 to 3,203 s each on 4 vCPUs (AMD EPYC).", "relaxation of the sheet on the film with PET-MAD and D3, 16 runs (192 atoms): 415 to 857 s each on 4 vCPUs (AMD EPYC).", "r²SCAN+rVV10 relaxation of the stack in our DFT code, 16 runs (192 atoms): 64 to 201 s each on 16 vCPUs (AMD EPYC, Intel Xeon)."]}